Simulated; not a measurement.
{"formula": "GaNbO4", "space_group": "P2/c", "property": "phonon spectrum", "method": {"name": "harmonic phonons by finite displacements in r²SCAN", "program": "The DFT code for the forces and phonopy 4.13 for the interpolation, with our own scripts for the force constants and sums", "known_error": "In our tests of r²SCAN on insulators without moments, the highest optical frequency at Γ, without any longitudinal shift, was typically 1.3% from the measured one (91 crystals) and the entropy at 298 K 1.2% (62), with nine in ten within about 6 and 4%, but one soft polar mode was 30% too low."}, "notes": ["The force constants are from frozen waves at 10 distinct wavevectors, on a superlattice that is at least 13 Å across.", "The LO–TO splitting is from Born charges and ε∞ found by perturbation theory with r²SCAN.", "The optical frequencies at Γ are without the shift of the longitudinal modes.", "The sums over the modes are given whether or not the crystal survives to each temperature, and leave out anharmonicity and thermal expansion.", "An instability between the calculated wavevectors could be missed, as could a weak one to a uniform strain.", "The Debye temperature is that of a Debye spectrum with the same mean frequency, and can lie far from the usual one, which rests on the sound waves.", "The dispersion's lines are in the reciprocal axes of the conventional cell, and run from Γ up to the wave that doubles the primitive cell. A point with * is interpolated, which is least sure for the lowest branches, and can make a real mode imaginary. At ζ = 0 the longitudinal modes have their shift for that direction.", "Wavevectors q are in the reciprocal axes of the conventional cell.", "The remaining notes are on the crystal's structure and ground state.", "In a wide-gap oxide of Ti, V, Nb, Ta, Mo or W, the gap in r²SCAN is typically 0 to 15% below the measured edge of absorption, by our tests."], "structure": {"cell": {"a": 4.612, "b": 5.575, "c": 4.95, "beta": 90.89}, "sites": [["Ga", "2e", 0, 0.1657, 0.25], ["Nb", "2f", 0.5, 0.6849, 0.25], ["O", "4g", 0.2287, 0.1135, 0.9224], ["O", "4g", 0.2717, 0.3862, 0.4205]], "relaxed_in": "r²SCAN", "starting_structure": "a calculated one from the Alexandria database"}, "values": {"has_imaginary_modes": false, "highest_frequency_cm-1": 851, "optical_frequencies_at_gamma_cm-1": [138, 146, 180, 212, 216, 224, 227, 227, 238, 250, 268, 283, 318, 343, 357, 358, 367, 371, 408, 437, 463, 475, 482, 503, 507, 530, 586, 607, 622, 653, 717, 756, 826], "highest_longitudinal_frequency_at_gamma_cm-1": 833, "frequencies_at_zone_boundary_cm-1": {"q = (0, 1/2, 0)": [64, 82, 130, 142, 184, 188, 202, 216, 216, 218, 237, 253, 264, 284, 316, 324, 338, 347, 390, 393, 403, 408, 428, 443, 448, 514, 515, 518, 575, 577, 627, 669, 700, 710, 794, 829], "q = (1/2, 0, 0)": [99, 124, 135, 137, 202, 205, 205, 218, 226, 228, 243, 244, 260, 270, 288, 300, 314, 340, 351, 354, 370, 432, 436, 465, 467, 497, 498, 526, 574, 575, 601, 607, 687, 785, 796, 850], "q = (1/2, 1/2, 0)": [100, 104, 150, 159, 165, 168, 200, 232, 234, 255, 256, 261, 275, 277, 286, 293, 332, 338, 349, 360, 392, 442, 449, 464, 465, 472, 512, 522, 541, 562, 634, 652, 671, 738, 819, 827], "q = (1/2, 0, 1/2)": [102, 102, 132, 132, 187, 187, 193, 193, 248, 248, 274, 274, 286, 286, 296, 296, 329, 329, 361, 361, 404, 404, 424, 424, 466, 466, 530, 530, 567, 567, 598, 598, 736, 736, 816, 816], "q = (0, 0, 1/2)": [105, 105, 131, 131, 166, 166, 210, 210, 229, 229, 247, 247, 293, 293, 309, 309, 331, 331, 353, 353, 391, 391, 441, 441, 487, 487, 523, 523, 566, 566, 639, 639, 769, 769, 790, 790], "q = (0, 1/2, 1/2)": [119, 119, 147, 147, 195, 195, 205, 205, 245, 245, 249, 249, 272, 272, 298, 298, 359, 359, 374, 374, 414, 414, 446, 446, 452, 452, 506, 506, 586, 586, 619, 619, 737, 737, 810, 810], "q = (1/2, 1/2, 1/2)": [127, 127, 144, 144, 154, 154, 163, 163, 264, 264, 284, 284, 288, 288, 301, 301, 349, 349, 374, 374, 396, 396, 428, 428, 483, 483, 496, 496, 564, 564, 627, 627, 731, 731, 803, 803]}, "dispersion_cm-1": {"(ζ, 0, 0)": {"ζ = 0": [0, 0, 0, 138, 146, 180, 213, 224, 224, 227, 238, 248, 268, 283, 310, 318, 343, 357, 367, 371, 385, 407, 437, 463, 475, 486, 503, 515, 530, 607, 622, 653, 717, 756, 819, 826], "ζ = 1/4*": [60, 76, 128, 143, 147, 195, 209, 218, 220, 229, 242, 255, 256, 287, 306, 315, 324, 339, 348, 368, 380, 433, 436, 452, 478, 489, 517, 525, 527, 567, 640, 650, 675, 784, 793, 846], "ζ = 1/2": [99, 124, 135, 137, 202, 205, 205, 218, 226, 228, 243, 244, 260, 270, 288, 300, 314, 340, 351, 354, 370, 432, 436, 465, 467, 497, 498, 526, 574, 575, 601, 607, 687, 785, 796, 850]}, "(0, ζ, 0)": {"ζ = 0": [0, 0, 0, 138, 146, 180, 212, 216, 224, 227, 227, 241, 250, 268, 318, 343, 352, 358, 367, 371, 395, 407, 437, 475, 482, 503, 503, 507, 586, 603, 622, 653, 702, 717, 798, 826], "ζ = 1/4*": [41, 53, 104, 136, 159, 166, 214, 216, 227, 229, 241, 254, 256, 259, 317, 336, 340, 355, 378, 381, 399, 400, 434, 460, 478, 507, 508, 510, 579, 591, 625, 662, 701, 714, 796, 828], "ζ = 1/2": [64, 82, 130, 142, 184, 188, 202, 216, 216, 218, 237, 253, 264, 284, 316, 324, 338, 347, 390, 393, 403, 408, 428, 443, 448, 514, 515, 518, 575, 577, 627, 669, 700, 710, 794, 829]}, "(0, 0, ζ)": {"ζ = 0": [0, 0, 0, 138, 146, 180, 215, 224, 227, 227, 229, 238, 268, 283, 318, 332, 343, 357, 367, 371, 378, 407, 437, 463, 475, 501, 503, 530, 573, 607, 622, 653, 717, 756, 790, 826], "ζ = 1/4*": [58, 67, 118, 156, 163, 169, 187, 188, 220, 229, 230, 281, 284, 287, 302, 314, 343, 345, 356, 374, 390, 395, 425, 461, 488, 492, 516, 524, 568, 577, 630, 650, 744, 766, 782, 815], "ζ = 1/2": [105, 105, 131, 131, 166, 166, 210, 210, 229, 229, 247, 247, 293, 293, 309, 309, 331, 331, 353, 353, 391, 391, 441, 441, 487, 487, 523, 523, 566, 566, 639, 639, 769, 769, 790, 790]}}, "density_of_states": {"bin_width_cm-1": 50, "percent_of_modes": [0, 3, 8, 8, 10, 12, 9, 9, 7, 8, 6, 5, 5, 2, 3, 3, 4, 0]}, "mean_frequency_cm-1": 387, "mean_frequency_by_element_cm-1": {"Ga": 220, "Nb": 252, "O": 463}, "debye_temperature_of_the_mean_frequency_K": 743, "widest_gap_cm-1": 0, "zero_point_energy_meV_per_atom": 72.0, "vibrational_free_energy_meV_per_atom": {"50 K": 72, "100 K": 71, "200 K": 64, "298 K": 50, "600 K": -28, "1000 K": -185}, "vibrational_entropy_J_per_K_mol_atoms": {"50 K": 0.7, "100 K": 3.3, "200 K": 10.3, "298 K": 16.9, "600 K": 31.6, "1000 K": 43.6}, "isochoric_heat_capacity_J_per_K_mol_atoms": {"50 K": 1.8, "100 K": 6.4, "200 K": 14.2, "298 K": 18.5, "600 K": 22.9, "1000 K": 24.2}, "isochoric_specific_heat_at_298_K_J_per_g_K": 0.489, "mean_on_site_force_constant_N_per_m": {"Ga": 239, "Nb": 490, "O": 233}, "rms_displacement_along_one_axis_at_298_K_Å": {"Ga": 0.065, "Nb": 0.059, "O": 0.071}, "rms_displacement_along_one_axis_at_0_K_Å": {"Ga": 0.037, "Nb": 0.032, "O": 0.053}, "rms_displacement_by_axis_at_298_K_Å": {"Ga": {"a": 0.065, "b": 0.068, "c": 0.061}, "Nb": {"a": 0.061, "b": 0.06, "c": 0.056}, "O": {"a": 0.071, "b": 0.073, "c": 0.07}}}, "ground_state": {"method": "r²SCAN", "program": "dft", "energy_above_hull_meV_per_atom": 0, "magnetic_order": "none"}, "notes_on_the_results": {"notes": ["The zone's boundary is listed only where a wave doubles the cell. The softest mode there has 58% of its kinetic energy on Nb, 31% on Ga and 10% on O, and moves the atoms mostly along a. Nb moves furthest.", "The spectrum has no gap wider than 6 cm⁻¹."]}, "run_times": {"this_property": ["r²SCAN single point, 85 runs: from 12 s (12 atoms, 96 k-points) to 47 s (24 atoms, 48 k-points) on 4 vCPUs (AMD EPYC), summing to 37 min.", "r²SCAN single point, 37 runs (48 atoms, 24 k-points): 18 to 34 s each on 16 vCPUs (AMD EPYC), summing to 15 min.", "r²SCAN DFPT permittivity and Born charges with their ground state (12 atoms, 72 k-points, further k-points of its own for the field's response): 8 s on 16 vCPUs (AMD EPYC).", "phonopy, phonon spectrum and thermal properties from given force constants (12 atoms): 5 s on 4 vCPUs (AMD EPYC).", "phonopy, phonon density of states from given force constants (12 atoms): 3 s on 4 vCPUs (AMD EPYC).", "phonopy, phonon dispersion from given force constants (12 atoms): 2 s on 4 vCPUs (AMD EPYC).", "Together these used 6.4 vCPU-hours."]}}